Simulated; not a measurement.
{"formula": "CsEuHgSe3", "space_group": "Cmcm", "property": "relaxed structure and formation energy", "method": {"name": "r²SCAN+rVV10", "program": "our DFT code"}, "notes": ["A learned potential took the relaxation's first steps, and DFT finished it. No distortion of lower symmetry was looked for, except any that an order of spins or orbitals brings, so the crystal may be unstable against one.", "The values with spin–orbit coupling rest on a further run, with no atom moved and the spins started along c. All the others leave it out. In our tests on six compounds, our DFT code and VASP differed by 0.01 eV per atom on average in the coupling's effect on the formation energy.", "The hull is built from a list of measured and predicted phases of these elements, in the same method. Most of those were relaxed by a learned potential and then loosely by DFT, which in a few left the potential's cell as it was.", "The states at the Fermi level are averaged over about 0.1 eV.", "A label such as Se1 counts that element's sites, in the structure's order.", "Our list of phases has no other structure of this formula, so none was compared.", "r²SCAN puts Eu's filled 4f levels too high, which narrows the gap of a compound of divalent Eu or closes it, and its volume can be 5% too small."], "caution": "Some of these results are doubtful; see the notes after them.", "structure": {"cell": {"a": 4.33, "b": 15.703, "c": 11.246}, "sites": [["Cs", "4c", 0, 0.2572, 0.25], ["Eu", "4a", 0, 0, 0], ["Hg", "4c", 0, 0.5469, 0.25], ["Se", "4c", 0, 0.9391, 0.25], ["Se", "8f", 0, 0.3752, 0.5455]], "relaxed_in": "r²SCAN+rVV10", "before_relaxation": {"source": "a calculated one, made by putting other elements into a structure from the Materials Project or the Crystallography Open Database and relaxing it with the learned potential PET-OMat", "space_group": "Cmcm", "cell": {"a": 4.437, "b": 16.206, "c": 11.421}, "sites": [["Cs", "4c", 0, 0.2559, 0.25], ["Eu", "4a", 0, 0, 0], ["Hg", "4c", 0, 0.5411, 0.25], ["Se", "4c", 0, 0.9383, 0.25], ["Se", "8f", 0, 0.3799, 0.5482]]}}, "values": {"formation_energy_eV_per_atom": -1.308, "energy_above_hull_meV_per_atom": 22, "cohesive_energy_eV_per_atom": 3.31, "band_gap_eV": 0.0, "states_at_fermi_level_per_eV_per_atom": 0.48, "unenhanced_sommerfeld_coefficient_mJ_per_K2_per_mol_of_atoms": 1.14, "density_g_per_cm3": 6.27, "volume_Å3_per_atom": 31.86, "magnetic_order": "antiferromagnetic", "kind_of_order_is_decided_in_this_method": false, "net_moment_μB_per_formula_unit": 0.0, "formation_energy_with_spin_orbit_eV_per_atom": -1.325, "band_gap_with_spin_orbit_eV": 0.0, "states_at_fermi_level_with_spin_orbit_per_eV_per_atom": 0.51, "dimensions_of_bonding": 3, "is_polar": false, "nearest_neighbours_Å": {"Hg–Se": 2.6, "Eu–Se": 2.96, "Cs–Se": 3.58}, "neighbours": {"Cs": "8 Se (2 at 3.58, 4 at 3.78 and 2 at 3.81 Å)", "Eu": "6 Se (4 at 2.96 and 2 at 2.97 Å) [EuSe₆ octahedron, angles 86 to 94°]", "Hg": "4 Se (2 at 2.60 and 2 at 2.75 Å) [HgSe₄ tetrahedron, angles 104 to 124°]", "Se1": "2 Hg at 2.75 Å, 2 Eu at 2.97 Å and 2 Cs at 3.58 Å", "Se2": "1 Hg at 2.60 Å, 2 Eu at 2.96 Å and 3 Cs (2 at 3.78 and 1 at 3.81 Å)"}, "shortest_distances_of_other_pairs_Å": {"Eu–Hg": 3.62, "Cs–Hg": 3.95}, "lowest_mixture_of_other_formulas": [{"formula": "Cs2Hg3Se4", "space_group": "Ibam", "share_of_atoms": 0.5, "formation_energy_eV_per_atom": -0.754, "structure_is_from": "the Materials Project"}, {"formula": "CsEu3Se4", "space_group": "P6_3/mmc", "share_of_atoms": 0.318, "formation_energy_eV_per_atom": -2.132, "structure_is_by_analogy": true}, {"formula": "EuSe2", "space_group": "P2_1", "share_of_atoms": 0.143, "formation_energy_eV_per_atom": -1.651, "structure_is_by_analogy": true}, {"formula": "Cs2Se3", "space_group": "Cmc2_1", "share_of_atoms": 0.04, "formation_energy_eV_per_atom": -1.013, "structure_is_from": "the Materials Project"}], "energy_above_that_mixture_meV_per_atom": 22}, "notes_on_the_results": {"notes": ["Through its 6 Se, Eu shares edges with 2 Eu and 4 Hg, and corners with 2 Eu (Eu–Se–Eu 142°). Through its 4 Se, Hg shares edges with 4 Eu, and corners with 2 Hg (Hg–Se–Hg 104°). That count leaves out Cs.", "The formation energy is relative to bcc Cs, distorted bcc Eu (antiferromagnetic in r²SCAN+rVV10), solid Hg and trigonal Se.", "The relaxed crystal is itself among the listed phases, one built by analogy with a form of CsSmHgSe₃.", "The magnetic order is undecided, since the lowest states are too close to rank with confidence.", "r²SCAN+rVV10 can choose the wrong magnetic order in a metal."], "on_the_method": {"known_error": "On compounds with a large volume per atom in our tests, it missed measured formation enthalpies by 0.06 eV per atom and volumes by 1.7% on average. Its competing phases and elements may have used any of our builds. Put on one zero, their energies agreed within 0.13 meV per atom in nine of ten, but about one magnetic run in fifty ended in another state."}}, "run_times": {"relaxation_and_ground_state": ["Our DFT code, r²SCAN+rVV10 single point (12 atoms, 24 k-points, spin-polarised): 43 s on 4 vCPUs (Intel Xeon).", "Our DFT code, r²SCAN+rVV10 single point, 13 runs (spin-polarised): from 13 s (12 atoms, 96 k-points, light settings) to 81 s (24 atoms, 144 k-points) on 16 vCPUs, summing to 7.0 min.", "Our DFT code, r²SCAN+rVV10 relaxation (12 atoms, 120 k-points, spin-polarised, 6 steps): 48 s on 16 vCPUs (Intel Xeon).", "Our DFT code, r²SCAN+rVV10 single point with band energies (24 atoms, 144 k-points, bands at 87 k-points, spin-polarised): 2.9 min on 16 vCPUs (Intel Xeon).", "Our DFT code, r²SCAN+rVV10 single point with density of states (24 atoms, 32 k-points, 256-point k-mesh for the density of states, spin-polarised): 56 s on 16 vCPUs (Intel Xeon).", "Our DFT code, r²SCAN+rVV10+SOC single point with density of states (24 atoms, 32 k-points, 256-point k-mesh for the density of states): 5.0 min on 16 vCPUs (Intel Xeon).", "Together these used 4.5 vCPU-hours."]}}